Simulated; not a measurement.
{"formula": "Ca2Pb", "space_group": "Pnma", "property": "point defect", "of": {"defect": "Sb on Pb's site"}, "method": {"name": "HSE06 supercell at one k-point, with the atoms held where r²SCAN left them after a search in PBEsol, and corrected for its size", "program": "VASP 6.6.1, with our DFT code for the band gap and the permittivities, and pydefect 0.10.1 for the correction"}, "notes": ["Only the nearest neighbours are listed, so longer bonds may be left out.", "A shallow level's depth isn't the hybrid's own, since the model takes its mass and permittivity from the study in r²SCAN.", "The remaining notes are on the crystal's structure and ground state.", "The ground state's two gaps alone don't show whether spin–orbit coupling has inverted the bands.", "Without spin–orbit coupling, the gap in r²SCAN of a compound of Pb, Bi or Po can be far wider than the real one, as it is in PbTe and Bi₂Te₃.", "With spin–orbit coupling a gap in r²SCAN is usually too narrow, unless the bands are inverted, so it needn't be nearer the real one than the gap without."], "caution": "Some of these results are doubtful; see the notes after them.", "structure": {"cell": {"a": 7.991, "b": 5.111, "c": 9.581}, "sites": [["Ca", "4c", 0.021, 0.25, 0.184], ["Ca", "4c", 0.1575, 0.25, 0.5717], ["Pb", "4c", 0.2507, 0.25, 0.8928]], "relaxed_in": "r²SCAN", "starting_structure": "a calculated one from the Materials Project"}, "values": {"host_band_gap_eV": 0.36, "stable_charges": [1, 0], "further_charges_may_be_stable": true, "transition_levels": [{"charges": "+1/0", "above_valence_band_eV": 0.36, "below_conduction_band_eV": 0.0, "kind": "shallow donor"}]}, "ground_state": {"method": "r²SCAN", "program": "our DFT code", "energy_above_hull_meV_per_atom": 0, "magnetic_order": "none"}, "notes_on_the_results": {"notes": ["Charges from +1 to −1 were calculated, in a supercell of 48 atoms whose images lie 12.5 Å apart. There, at one mean-value k-point, away from Γ, VASP relaxed ten defect structures with PBEsol, and then, with r²SCAN, the best at each charge that the defect held. A relaxation stops, often at its first step in the second functional, once it is predicted to gain under 4 meV more in the first or 8 meV in the second, and that gain is counted. One that runs out of steps may have up to 50 meV left. The size correction (after Kumagai and Oba) uses a static permittivity of 23 to 28 by axis, from our DFT code's perturbation theory with r²SCAN. That functional gives this crystal a direct gap of only 0.31 eV, so the permittivity is a rough one, from a coarse k-mesh that avoids the points of high symmetry.", "VASP then ran HSE06 on two of the defect's structures and on the perfect cell, with the atoms held. Those are the states that were stable in r²SCAN or might become so, and the hybrid hasn't tested any other charge. The valence-band top is the perfect cell's highest level, moved by r²SCAN's step from its k-point to the true top, and the gap of 0.4 eV is HSE06's by our DFT code. These values leave out spin–orbit coupling, which narrows the ground state's gap by 0.12 eV.", "As the Fermi level rises through the gap, the defect's charge goes from +1 to 0. (+1/0) is shallow: no deeper state of its electron was found, and a hydrogen-like model with a calculated band mass of 0.28 free-electron masses binds it by under 0.01 eV. No negative state was found to be stable in the gap.", "Counting from the valence-band top, the study from r²SCAN's energies, in the same gap, has (+1/0) shallow, under 0.01 eV from the conduction-band bottom by a hydrogen-like model.", "At a charge of +1, it has 9 Ca at 3.17 to 3.77 Å, where Pb had 9 Ca at 3.16 to 3.72 Å.", "In HSE06 some of the charge is in a band at a charge of 0, so that state is left out.", "At a charge of −1 the extra electrons spread widely from each of the search's usual starting structures that settled in PBEsol, whose conduction band lies too low. So four distorted starting structures were relaxed again at a k-point where that band lies 0.29 eV higher. None gave a settled structure with those electrons localised in the gap. A DX centre isn't ruled out.", "These further numbers aren't settled. A state at a charge of 0 isn't counted, since some of the charge is in a band. If it is counted, then by HSE06's own states, at +1 and 0, (+1/0) lies 0.11 eV inside the conduction band. The energy of so spread an electron depends on the cell. At its one k-point, the perfect crystal's lowest empty level lies 0.31 eV above the conduction-band bottom, and the electron gains up to 0.08 eV by exchange with itself."], "on_the_method": {"known_error": "Twenty donors' levels were 0.13 eV from measured ones on average, but the eight deeper than 0.1 eV were 0.3 off and the worst 1.2."}}, "run_times": {"this_property": ["Our DFT code, r²SCAN single point (12 atoms, 24 k-points): 11 s on 4 vCPUs (AMD EPYC).", "Our DFT code, HSE06 single point with band energies (12 atoms, 54 k-points, bands at 3 k-points): 3.8 min on 16 vCPUs (AMD EPYC).", "Our DFT code, r²SCAN single point with band energies (12 atoms, 54 k-points, bands at 4 k-points): 16 s on 4 vCPUs (AMD EPYC).", "Our DFT code, r²SCAN DFPT permittivity and Born charges with their ground state (12 atoms, 45 k-points): 4.2 min on 16 vCPUs (AMD EPYC).", "Our DFT code, r²SCAN DFPT Γ-point phonons with their ground state (12 atoms, 45 k-points): 14 min on 16 vCPUs (AMD EPYC).", "pydefect, finite-size charge corrections, 10 runs: 2 s each on 4 vCPUs, summing to 20 s.", "Its runs, timed or not, include those on the perfect crystal, and the semilocal search for the defect's structures."]}}